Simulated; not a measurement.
{"formula": "CoSeO4·5H2O", "space_group": "P-1", "property": "Bader charges", "method": {"name": "r²SCAN+U+rVV10 (U = 2.3 eV on Co), with Bader's analysis of the density", "program": "our DFT code", "known_error": "In our tests on over 100 crystals, our DFT code's and VASP's mean charges of an element differed by 0.01 e in the median, and by about 0.3 e at most, in perchlorates, where our DFT code's match a calculation with all the electrons."}, "notes": ["Sites are numbered by element in the order of the structure's list, and are given only where an element's atoms differ by 0.05 e or more.", "A Bader charge is not an oxidation state: in a salt it's usually smaller, and in an alloy it also counts how the atoms share the space.", "Our own script averages the atoms' charges, and gives any maximum of the density on a bond between two like atoms of a non-metal or metalloid to those atoms.", "The remaining notes are on the crystal's structure and ground state.", "In our tests on oxides, the gap in r²SCAN with a U missed measured ones by 0.5 eV on average, and was about as often too wide as too narrow.", "r²SCAN+U+rVV10 can choose the wrong magnetic order, or give one to a crystal that really has none."], "caution": "The crystal's structure or ground state is in some doubt; see the notes after the results.", "structure": {"cell": {"a": 6.16, "b": 6.263, "c": 10.449, "alpha": 76.25, "beta": 81.85, "gamma": 70.98}, "sites": [["Co", "1a", 0, 0, 0], ["Co", "1g", 0, 0.5, 0.5], ["H", "2i", 0.109, 0.1583, 0.709], ["H", "2i", 0.1052, 0.3138, 0.0949], ["H", "2i", 0.1681, 0.6217, 0.8865], ["H", "2i", 0.2244, 0.7889, 0.5108], ["H", "2i", 0.2694, 0.9393, 0.298], ["H", "2i", 0.2451, 0.6087, 0.6475], ["H", "2i", 0.3015, 0.1062, 0.3772], ["H", "2i", 0.3453, 0.1596, 0.6293], ["H", "2i", 0.3497, 0.1743, 0.8711], ["H", "2i", 0.4399, 0.898, 0.8945], ["Se", "2i", 0.3569, 0.5279, 0.2109], ["O", "2i", 0.0279, 0.7321, 0.9163], ["O", "2i", 0.1451, 0.6922, 0.5754], ["O", "2i", 0.1753, 0.7909, 0.1733], ["O", "2i", 0.1796, 0.1961, 0.6209], ["O", "2i", 0.2922, 0.4109, 0.3646], ["O", "2i", 0.3055, 0.0328, 0.9018], ["O", "2i", 0.3523, 0.3645, 0.1104], ["O", "2i", 0.3476, 0.9436, 0.3715], ["O", "2i", 0.3822, 0.4479, 0.7967]], "relaxed_in": "r²SCAN+U+rVV10 (U = 2.3 eV on Co)", "starting_structure": "a calculated one from the Materials Project"}, "values": {"mean_charges_e": {"Co": 1.51, "H": 0.64, "Se": 2.97, "O": -1.21}, "charges_of_unlike_sites_e": {"O1": -1.28, "O2": -1.26, "O3": -1.15, "O4": -1.25, "O5": -1.14, "O6": -1.28, "O7": -1.13, "O8": -1.23, "O9": -1.14}, "mean_basin_volumes_Å3": {"Co": 9.2, "H": 1.7, "Se": 8.5, "O": 16.6}}, "ground_state": {"method": "r²SCAN+U+rVV10", "program": "our DFT code", "energy_above_hull_meV_per_atom": 0, "magnetic_order": "ferromagnetic", "kind_of_order_is_decided_in_this_method": false}, "notes_on_the_results": {"notes": ["The remaining notes are on the crystal's structure and ground state.", "The magnetic order is undecided, since the lowest states are too close to rank with confidence."]}, "run_times": {"this_property": ["Our DFT code, r²SCAN+U+rVV10 single point with Bader charges (42 atoms, 108 k-points, spin-polarised): 1.9 min on 16 vCPUs (Intel Xeon)."]}}